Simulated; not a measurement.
{"material": "amorphous SiO₂/largely crystalline HfO₂ with an oxide layer of Nb, at 3.6×10¹⁴ cations/cm²", "family": "thinner and thicker dipole layers between amorphous silica and largely crystalline hafnia", "design": {"dopant": "Nb", "codopant": null, "share": 50, "cations": 4}, "added_cations_1e14_per_cm2": {"Nb": 3.63}, "method": "Learned potentials made this structure. NEP89 quenched the two films, and PET-MAD relaxed them, and then, with every mass set to 25 u, melted the middle of the stack at 5000 K, held it at 3200 K for 4.5 ps, cooled it to 1400 K in 9 ps and then to 100 K, and relaxed it. r²SCAN at 500 eV (PAW, Γ point, dipole correction) then relaxed it for up to 12 steps, towards 0.12 eV/Å. Atoms tagged 0 stayed where the potentials put them, and those tagged 2 moved as one body. The undoped stacks' and crystalline oxides' values were calculated beforehand in the DFT code, with the same PAW files. A threshold shift is the vacuum step of a blank, which is the same stack with a layer of HfO₂, less this stack's. The blank's layer has as many cations as this one. What HSE06 adds to the blank is taken from a blank with eight. No cell was tested for whether bonds still join the silica to the hafnia.", "check_against_measurements": "At this dose the method failed its check. With La, Al and Y, mean shifts from the blank were 0.165 V off, where predicting no shift gives 0.166, though the three came out in the measured order. From the stack with no layer, which wasn't the check's zero, they were 0.05 V off. The measured values were interpolated or scaled from other doses, and the other elements and quantities are unchecked at this one. No measured shift was compared for Nb.", "limits": "There is no silicon channel, gate metal or fixed charge, and the layer was put at the interface by hand. The potentials have no explicit long-range electrostatics. PET-MAD's energies favour large dipoles more than r²SCAN's do, so it probably exaggerates differences between layers. The slab's free faces can set its gap. The melt's height is fixed by an assumed volume for each oxide, which the added thickness mostly repeats.", "note": "This is one small glass. Its step scatters from glass to glass by 0.6 to 1.2 V, depending on the layer, so only the mean of many is a prediction. A state's shares are as the DFT code divides it among the atoms, and another division would give other shares.", "zero_of_the_shifts": "The blank only adds HfO₂ to HfO₂, which should shift nothing, yet its vacuum step lies 0.21 ± 0.05 V from that of the stack with no layer, for an unknown cause. So the zero of these shifts is unsure by about that much, and those from the blank were mostly more negative than the measured ones.", "threshold_shift_of_all_cells_V": {"mean": -0.245, "standard_error": 0.067, "cells": 128, "mean_from_the_stack_with_no_layer": -0.032}, "r2SCAN": {"vacuum_step_hafnia_less_silica_eV": -1.465, "slab_gap_eV": 3.298, "highest_filled_state_shares": {"O": 0.95, "Si": 0.0, "Hf": 0.02, "Nb": 0.03}, "lowest_empty_state_shares": {"O": 0.32, "Si": 0.0, "Hf": 0.06, "Nb": 0.62}, "threshold_shift_V": -0.851, "largest_force_left_eV_per_angstrom": 0.103, "dopants": {"Nb": {"effective_coordination_number": 4.73, "oxygen_bond_angstrom": 1.918, "share_of_its_oxygens_on_Si": 0.11, "share_of_its_oxygens_on_Hf": 0.84}}, "Si_O_Si_bridges": 46, "oxygens_on_one_Si": 4, "O_O_bonds": 0}, "structure_from_the_learned_potentials": {"cell_angstrom": [10.5, 10.5, 28.0], "elements": "O O Si O Si O O O O O Si Si O O O O O O O Si O O Si O O O O O Si O O O O Si O Si O Si O O Si O O O Si O O O Si O Si Si Si Si Si O O O O O O O O O Si Si Si Si O Si O Si Hf O O O Hf Hf O O O O O O Hf Hf O O O O O O O O O O O O O O O Hf Hf O O Hf Hf O O Hf Hf O O O Hf O O Hf Hf Hf O Hf O O O O O Hf O O Hf Hf O Hf O O O O Hf Hf O O Hf Hf O O O Nb Nb O O O O Nb O Nb O O", "tags": "00010011011110000011101100110101000001010110010010111111110011111000000011221221212122212111122122222211211112222122112211212112221121111212111211111111111111", "positions_angstrom": [[3.497, 2.172, 6.128], [4.709, 10.22, 8.455], [0.591, 2.062, 8.49], [7.623, 2.68, 9.203], [2.102, 1.363, 6.138], [1.678, 7.81, 5.03], [0.68, 2.175, 10.078], [1.998, 2.474, 12.246], [9.574, 1.588, 8.146], [8.603, 0.528, 10.396], [6.888, 4.046, 9.638], [0.115, 5.756, 11.53], [5.778, 3.533, 10.75], [1.025, 2.388, 5.473], [9.637, 4.157, 6.221], [4.038, 8.484, 5.682], [7.383, 0.137, 8.097], [5.687, 0.768, 6.288], [5.009, 8.202, 10.454], [3.07, 6.107, 12.024], [10.448, 6.0, 9.937], [10.448, 8.305, 8.763], [4.609, 1.007, 9.416], [7.753, 5.048, 10.57], [1.365, 6.654, 7.411], [8.922, 6.267, 7.842], [8.282, 7.528, 10.075], [2.39, 8.007, 9.659], [2.509, 8.99, 5.788], [8.497, 9.99, 12.824], [2.26, 10.498, 5.263], [3.293, 1.194, 10.329], [4.19, 7.248, 8.059], [8.236, 1.189, 8.965], [9.948, 6.637, 5.495], [6.011, 10.142, 7.429], [7.526, 5.428, 5.801], [3.878, 7.352, 9.644], [5.747, 3.474, 6.203], [4.004, 7.292, 12.629], [4.978, 2.168, 6.743], [9.271, 6.381, 12.233], [0.126, 4.174, 11.813], [4.911, 2.234, 8.386], [9.001, 5.64, 6.35], [6.659, 6.992, 12.124], [5.216, 6.1, 6.163], [1.629, 1.094, 7.687], [0.531, 2.638, 11.616], [0.963, 3.523, 7.85], [5.361, 7.974, 12.05], [9.499, 7.042, 9.117], [5.943, 2.134, 11.57], [3.171, 1.442, 11.946], [7.934, 6.492, 11.291], [1.473, 6.482, 12.023], [4.5, 0.822, 15.713], [2.906, 0.105, 12.777], [6.573, 4.87, 8.256], [2.074, 9.091, 7.341], [7.334, 1.871, 12.34], [5.832, 0.927, 10.475], [9.948, 1.682, 12.344], [4.638, 1.955, 12.54], [8.594, 0.871, 11.975], [6.244, 4.941, 6.649], [4.938, 7.596, 6.691], [1.471, 7.997, 8.336], [6.199, 8.6, 6.963], [1.042, 6.544, 5.812], [1.518, 5.007, 5.528], [0.704, 3.779, 6.248], [9.937, 8.923, 18.838], [4.714, 2.63, 18.949], [6.347, 6.51, 21.154], [9.847, 3.987, 20.965], [6.476, 3.836, 18.799], [8.097, 5.394, 21.447], [8.093, 9.274, 22.9], [8.121, 10.326, 19.276], [6.347, 3.985, 20.963], [8.134, 2.563, 18.978], [2.847, 6.509, 21.156], [6.365, 10.39, 17.464], [4.596, 5.395, 21.446], [1.095, 0.147, 21.432], [8.1, 6.835, 22.967], [6.579, 5.188, 17.296], [9.846, 1.266, 21.146], [1.127, 7.769, 19.232], [8.119, 5.068, 19.368], [2.814, 7.507, 17.319], [4.662, 5.111, 19.222], [4.594, 9.275, 22.904], [4.597, 6.834, 22.97], [10.376, 7.818, 17.078], [6.344, 9.238, 20.951], [4.595, 4.021, 22.916], [9.847, 6.512, 21.145], [4.595, 1.579, 22.961], [9.847, 9.241, 20.949], [6.348, 7.984, 22.537], [4.657, 6.316, 17.525], [3.276, 8.719, 14.84], [2.847, 9.235, 20.95], [8.063, 6.611, 17.1], [8.165, 1.043, 17.579], [1.058, 2.544, 19.178], [6.411, 2.34, 17.189], [1.096, 5.395, 21.445], [9.847, 7.982, 22.532], [1.097, 4.021, 22.917], [1.096, 1.578, 22.963], [1.032, 5.033, 19.343], [2.847, 7.984, 22.538], [2.846, 1.262, 21.145], [2.723, 4.928, 17.436], [4.26, 10.15, 14.106], [9.847, 2.728, 22.545], [6.346, 2.728, 22.543], [5.632, 9.278, 12.953], [1.585, 8.443, 15.741], [8.095, 4.021, 22.919], [9.746, 5.264, 17.359], [2.845, 3.985, 20.962], [4.442, 10.421, 19.063], [9.94, 10.406, 17.482], [4.595, 0.146, 21.431], [1.092, 6.834, 22.967], [6.346, 1.262, 21.149], [9.77, 3.813, 18.838], [2.883, 3.584, 18.889], [8.096, 1.579, 22.965], [2.818, 8.933, 18.839], [10.015, 2.312, 17.257], [4.566, 7.864, 19.093], [8.204, 0.274, 15.578], [1.095, 9.274, 22.903], [1.083, 6.241, 17.717], [8.096, 0.148, 21.432], [2.837, 1.876, 17.577], [8.193, 7.829, 18.704], [6.318, 8.907, 18.808], [2.846, 2.728, 22.541], [2.361, 3.335, 15.282], [4.434, 5.625, 15.641], [1.127, 10.414, 19.348], [1.016, 1.164, 17.801], [4.873, 1.213, 17.503], [8.218, 7.74, 15.363], [2.035, 9.951, 17.104], [3.647, 5.948, 10.48], [3.173, 4.89, 13.056], [8.807, 9.366, 14.619], [6.193, 7.637, 17.196], [2.807, 4.974, 14.976], [0.147, 9.346, 14.666], [1.45, 6.341, 15.477]]}, "structure_after_r2SCAN": {"cell_angstrom": [10.5, 10.5, 28.0], "elements": "O O Si O Si O O O O O Si Si O O O O O O O Si O O Si O O O O O Si O O O O Si O Si O Si O O Si O O O Si O O O Si O Si Si Si Si Si O O O O O O O O O Si Si Si Si O Si O Si Hf O O O Hf Hf O O O O O O Hf Hf O O O O O O O O O O O O O O O Hf Hf O O Hf Hf O O Hf Hf O O O Hf O O Hf Hf Hf O Hf O O O O O Hf O O Hf Hf O Hf O O O O Hf Hf O O Hf Hf O O O Nb Nb O O O O Nb O Nb O O", "tags": "00010011011110000011101100110101000001010110010010111111110011111000000011221221212122212111122122222211211112222122112211212112221121111212111211111111111111", "positions_angstrom": [[3.497, 2.172, 6.128], [4.709, 10.22, 8.455], [0.591, 2.062, 8.49], [7.63, 2.681, 9.191], [2.102, 1.363, 6.138], [1.678, 7.81, 5.03], [0.699, 2.161, 10.075], [2.022, 2.476, 12.245], [9.574, 1.588, 8.146], [8.617, 0.515, 10.39], [6.9, 4.04, 9.639], [0.143, 5.716, 11.528], [5.827, 3.51, 10.786], [1.025, 2.388, 5.473], [9.637, 4.157, 6.221], [4.038, 8.484, 5.682], [7.383, 0.137, 8.097], [5.687, 0.768, 6.288], [5.026, 8.162, 10.424], [3.136, 6.026, 12.006], [10.477, 6.004, 9.943], [10.448, 8.305, 8.763], [4.619, 1.006, 9.418], [7.789, 5.031, 10.557], [1.365, 6.654, 7.411], [8.922, 6.267, 7.842], [8.302, 7.514, 10.082], [2.386, 7.982, 9.663], [2.509, 8.99, 5.788], [8.643, 9.899, 12.816], [2.26, 10.498, 5.263], [3.32, 1.179, 10.354], [4.19, 7.248, 8.059], [8.236, 1.189, 8.965], [9.948, 6.637, 5.495], [6.011, 10.142, 7.429], [7.526, 5.428, 5.801], [3.872, 7.325, 9.635], [5.747, 3.474, 6.203], [4.035, 7.247, 12.592], [4.978, 2.168, 6.743], [9.306, 6.369, 12.232], [0.094, 4.132, 11.792], [4.911, 2.234, 8.386], [9.001, 5.64, 6.35], [6.678, 6.945, 12.113], [5.216, 6.1, 6.163], [1.629, 1.094, 7.687], [0.55, 2.607, 11.614], [0.963, 3.523, 7.85], [5.388, 7.932, 12.009], [9.514, 7.034, 9.117], [5.986, 2.092, 11.583], [3.19, 1.424, 11.972], [7.967, 6.471, 11.287], [1.531, 6.355, 12.054], [4.823, 0.603, 15.734], [2.912, 0.092, 12.81], [6.573, 4.87, 8.256], [2.074, 9.091, 7.341], [7.363, 1.769, 12.361], [5.859, 0.924, 10.455], [9.985, 1.635, 12.345], [4.68, 1.897, 12.554], [8.643, 0.798, 11.982], [6.244, 4.941, 6.649], [4.938, 7.596, 6.691], [1.471, 7.997, 8.336], [6.199, 8.6, 6.963], [1.042, 6.544, 5.812], [1.518, 5.007, 5.528], [0.704, 3.779, 6.248], [10.269, 8.61, 18.846], [5.046, 2.314, 18.965], [6.693, 6.146, 21.165], [10.193, 3.623, 20.975], [6.82, 3.535, 18.799], [8.443, 5.031, 21.457], [8.439, 8.91, 22.911], [8.457, 9.987, 19.285], [6.693, 3.622, 20.973], [8.481, 2.243, 18.99], [3.192, 6.146, 21.167], [6.707, 10.104, 17.475], [4.942, 5.032, 21.457], [1.441, -0.216, 21.443], [8.446, 6.471, 22.977], [6.934, 4.921, 17.319], [10.192, 0.903, 21.157], [1.466, 7.441, 19.215], [8.465, 4.72, 19.397], [3.147, 7.226, 17.292], [4.985, 4.784, 19.212], [4.94, 8.911, 22.915], [4.943, 6.47, 22.98], [10.67, 7.518, 17.08], [6.69, 8.874, 20.962], [4.941, 3.657, 22.926], [10.193, 6.149, 21.155], [4.94, 1.215, 22.972], [10.193, 8.877, 20.96], [6.693, 7.621, 22.548], [5.012, 6.023, 17.513], [3.47, 8.635, 14.785], [3.192, 8.872, 20.961], [8.415, 6.372, 17.046], [8.499, 0.743, 17.602], [1.395, 2.206, 19.232], [6.751, 2.058, 17.207], [1.441, 5.031, 21.456], [10.193, 7.619, 22.542], [1.443, 3.658, 22.928], [1.442, 1.215, 22.974], [1.398, 4.696, 19.328], [3.192, 7.62, 22.548], [3.192, 0.898, 21.156], [3.064, 4.625, 17.4], [4.354, 10.13, 14.056], [10.192, 2.365, 22.555], [6.692, 2.364, 22.554], [5.676, 9.254, 12.879], [1.854, 8.175, 15.735], [8.441, 3.657, 22.93], [10.072, 4.982, 17.381], [3.191, 3.622, 20.972], [4.775, 10.096, 19.054], [10.271, 10.118, 17.517], [4.941, -0.218, 21.441], [1.438, 6.47, 22.977], [6.692, 0.898, 21.159], [10.11, 3.506, 18.845], [3.215, 3.292, 18.881], [8.442, 1.215, 22.976], [3.154, 8.61, 18.833], [10.38, 2.029, 17.274], [4.906, 7.538, 19.08], [8.565, 0.055, 15.584], [1.441, 8.91, 22.914], [1.422, 5.935, 17.703], [8.442, -0.215, 21.442], [3.156, 1.606, 17.581], [8.526, 7.514, 18.691], [6.657, 8.6, 18.804], [3.192, 2.364, 22.551], [2.83, 3.074, 15.172], [4.788, 5.404, 15.603], [1.471, 10.08, 19.365], [1.354, 0.864, 17.842], [5.211, 0.929, 17.526], [8.512, 7.554, 15.335], [2.342, 9.654, 17.121], [3.661, 5.904, 10.445], [3.365, 4.801, 13.009], [9.078, 9.172, 14.559], [6.533, 7.365, 17.179], [3.163, 4.752, 14.945], [0.412, 9.073, 14.639], [1.766, 6.072, 15.472]]}, "run_times": ["melt and quench of 2 cells with the learned potential PET-MAD, 64 runs (158 atoms): 1,985 to 5,702 s each on 4 vCPUs (AMD EPYC, Intel Xeon).", "r²SCAN relaxation, 128 runs (158 atoms): 85 to 743 s each on 16 vCPUs (AMD EPYC, Intel Xeon).", "HSE06 single point, 4 runs (158 atoms): 402 to 542 s each on 16 vCPUs (AMD EPYC)."]}